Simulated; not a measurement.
{"formula": "BiTiNbO6", "space_group": "P-31c", "property": "band gap under pressure", "method": {"name": "r²SCAN, from cells of slightly less and more volume with the shape and atoms relaxed, at 0 K", "program": "dft", "known_error": "In our tests of r²SCAN on nine mostly stiff crystals without moments, the gap's dE/d ln V was on average 1.0 eV from the measured one and its dE/dP 7 meV per GPa, though a soft crystal's error per GPa can be many times that."}, "notes": ["The slopes leave out spin–orbit coupling, which can change them.", "The remaining notes are on the crystal's structure and ground state.", "With spin–orbit coupling a gap in r²SCAN is usually too narrow, so it needn't be nearer the real one than the gap without."], "structure": {"cell": {"a": 5.216, "c": 9.884}, "sites": [["Bi", "2b", 0, 0, 0], ["Ti", "2c", "1/3", "2/3", 0.25], ["Nb", "2d", "2/3", "1/3", 0.25], ["O", "12i", 0.0036, 0.3707, 0.1412]], "relaxed_in": "r²SCAN", "starting_structure": "a calculated one from the Alexandria database"}, "values": {"gap_slope_with_pressure_meV_per_GPa": -27.3, "gap_slope_with_log_volume_eV": 3.98, "least_direct_gap_slope_with_log_volume_eV": 3.57, "hydrostatic_bulk_modulus_GPa": 146}, "ground_state": {"method": "r²SCAN", "program": "dft", "energy_above_hull_meV_per_atom": 21, "band_gap_eV": 2.02, "band_gap_with_spin_orbit_eV": 1.72, "magnetic_order": "none"}, "notes_on_the_results": {"notes": ["With 2% less and more volume (steps of 0.02 in ln V), and the shape and atoms relaxed, the pressure changes by +3.02 and −2.81 GPa, which is a bulk modulus of 146 GPa. Each 1% of volume changes a by 0.20% and c by 0.61%.", "The r²SCAN gap changes by −81 meV when squeezed and by +78 meV when stretched, so dE/d ln V is 3.98 eV and dE/dP is −27.3 meV per GPa.", "The least direct gap changes by −73 meV when squeezed and by +70 meV when stretched, so its dE/d ln V is 3.57 eV and its dE/dP is −24.5 meV per GPa.", "The remaining notes are on the crystal's structure and ground state.", "Another structure of this formula, one from the Materials Project in space group P1, lies 11 meV per atom below the crystal.", "Without spin–orbit coupling, a wide gap in r²SCAN of an oxide of Bi is typically within about 10% of the measured edge of absorption."]}, "run_times": {"this_property": ["r²SCAN relaxation in a fixed cell, 5 runs (18 atoms, 196 k-points): from 9 s (1 step) to 16 s (4 steps) on 16 vCPUs (AMD EPYC), summing to 53 s.", "r²SCAN single point with band energies, 3 runs (18 atoms, 48 k-points): from 14 s (bands at 29 k-points) to 16 s (bands at 31 k-points) on 4 vCPUs (AMD EPYC), summing to 46 s.", "Together these used 17 vCPU-minutes."]}}